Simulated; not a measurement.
{"material": "amorphous Al₀.₈Sc₀.₂O₁.₅ on InP", "family": "amorphous insulators on silicon, germanium and other cubic channels", "design": {"channel": "InP", "host": "Al", "guest": "Sc", "share": 0.2, "nitrogen": 0}, "what": "one periodic stack of amorphous Al₀.₈Sc₀.₂O₁.₅ and InP(001), with two interfaces", "formula": "Al53In48Sc13O111P40", "method": "A stack is periodic, with two abrupt interfaces on InP(001), and has no native oxide, interlayer, hydrogen or fixed charge. Both of the channel's faces end in In. The insulator has just enough extra anions to take the electrons of the faces' cut bonds. The insulator was melted and quenched between the faces by the learned potential PET-MAD, with every mass set to 25 u, under restraints that keep the channel whole, its back bonds free of anions, the anions apart and the film unpolarised. Then r²SCAN relaxed it for up to about eight steps at one k-point, with the channel's inner planes held, and lined up the two sides by the potentials at their atoms. The insulator's edges are medians over 6 cells of the glass alone, which PET-MAD quenched and r²SCAN relaxed. They are from PBE0 with 1/ε∞ of exact exchange, in one snapshot of PET-MAD's zero-point and 300 K vibrations. The channel's edges are HSE06's at r²SCAN's lattice, with the valence edge raised as spin–orbit coupling raises r²SCAN's. The code is our DFT code, but for the channel's lattice and spin–orbit shift and the glass's ε∞, which are VASP's.", "check_against_measurements": {"summary": "This method failed its check, against internal photoemission from one group on 12 channels and photoemission from seven groups on silicon. Between channels, a change in the insulator's conduction edge over the channel's valence edge was 0.68 eV off (root mean square), where 0.5 was allowed and predicting no change gives 0.70. A change of insulator was 0.69 eV off for electrons, against 0.64, and 0.87 for holes, against 0.92. Without silica, both were about twice as far off as predicting no change. Against internal photoemission, the conduction edges of insulators other than silica lay 0.5 eV too low on silicon, on average, and 0.5 eV too high on germanium. Barriers for holes were 0.7 eV too high on average, and Al₂O₃'s and HfO₂'s on silicon 0.9 to 2.3 eV too high. Nine of the alloy channels weren't compared, SiGe among them. The channel's gap, which the barrier for electrons subtracts, is unchecked, as are the density, the permittivity and the bonds.", "properties": {}}, "caveats": ["The potential feels no long-range field, and it sets where the ions near the interface end up, and so the interface's dipole. Melting eight pairs again in r²SCAN moved their mean barriers by up to 0.7 eV, and the standard errors leave that out.", "A stack has a gap if r²SCAN gives it over 0.3 eV at its one k-point. The others are averaged in, and the mean is unsound if they are the majority.", "By our own rule, a cell is partly crystallised if its cations' strongest Bragg peak is over half a perfect crystal's. Glassy ones have 0.15 to 0.4 of it, and some lie between.", "The hybrid's gaps of these glasses can miss those of real films by about 2 eV either way. Silica's is 9.9 eV against a measured 8.9 (Afanas'ev and Stesmans, 2000)."], "against_photoemission": "This very pair wasn't compared. In the check's Al₂O₃ on InP, the insulator's conduction edge over the channel's valence edge is within 0.1 eV of one group's measured value, and the barrier for holes is 1.08 eV above what follows from that group's gap of the insulator. This design may miss by another amount.", "this_stack": {"electron_barrier_ev": 3.082, "hole_barrier_ev": 2.57, "r2scan_gap_at_one_k_point_ev": 1.716}, "mean_of_all_stacks": {"electron_barrier_ev": 2.96, "hole_barrier_ev": 2.693, "percent_with_a_gap": 100.0}, "partly_crystallised": false, "strongest_bragg_peak_of_the_cations": 0.191, "mean_atom_of_the_channel_faces": {"bonds_to_insulator_anions": 2.438, "bonds_to_insulator_cations": 0.75, "bonds_along_the_face": 0.0, "share_with_under_four_bonds": 0.0}, "largest_force_left_ev_angstrom": 0.094, "quench_ps": 13.8, "structure_from_learned_potential": {"lattice_angstrom": [[11.81, 0.0, 0.0], [0.0, 11.81, 0.0], [0.0, 0.0, 32.05]], "sites_fractional": [["In", 0.02, 0.0049, 0.4538], ["In", 0.2848, 0.2513, 0.4613], ["In", 0.0028, 0.4996, 0.4472], ["In", 0.239, 0.7827, 0.4618], ["In", 0.491, 0.9555, 0.4717], ["In", 0.7799, 0.2881, 0.4682], ["In", 0.4883, 0.4909, 0.4552], ["In", 0.795, 0.7744, 0.4688], ["P", 0.1459, 0.3712, 0.4153], ["P", 0.3996, 0.1109, 0.4196], ["P", 0.1311, 0.8799, 0.4057], ["P", 0.367, 0.6308, 0.4143], ["P", 0.6346, 0.3763, 0.4154], ["P", 0.8766, 0.1367, 0.4191], ["P", 0.6385, 0.8722, 0.4197], ["P", 0.8777, 0.6392, 0.4109], ["In", 0.0043, 0.2516, 0.3696], ["In", 0.2638, 0.0109, 0.3674], ["In", 0.0019, 0.7521, 0.3647], ["In", 0.2557, 0.5054, 0.3671], ["In", 0.5085, 0.2511, 0.3698], ["In", 0.7506, 0.0046, 0.3713], ["In", 0.5044, 0.7511, 0.371], ["In", 0.7517, 0.5055, 0.3683], ["P", 0.125, 0.125, 0.3224], ["P", 0.375, 0.375, 0.3224], ["P", 0.125, 0.625, 0.3224], ["P", 0.375, 0.875, 0.3224], ["P", 0.625, 0.125, 0.3224], ["P", 0.875, 0.375, 0.3224], ["P", 0.625, 0.625, 0.3224], ["P", 0.875, 0.875, 0.3224], ["In", 0.0, 0.0, 0.2764], ["In", 0.25, 0.25, 0.2764], ["In", 0.0, 0.5, 0.2764], ["In", 0.25, 0.75, 0.2764], ["In", 0.5, 0.0, 0.2764], ["In", 0.75, 0.25, 0.2764], ["In", 0.5, 0.5, 0.2764], ["In", 0.75, 0.75, 0.2764], ["P", 0.125, 0.375, 0.2303], ["P", 0.375, 0.125, 0.2303], ["P", 0.125, 0.875, 0.2303], ["P", 0.375, 0.625, 0.2303], ["P", 0.625, 0.375, 0.2303], ["P", 0.875, 0.125, 0.2303], ["P", 0.625, 0.875, 0.2303], ["P", 0.875, 0.625, 0.2303], ["In", 0.0, 0.25, 0.1842], ["In", 0.25, 0.0, 0.1842], ["In", 0.0, 0.75, 0.1842], ["In", 0.25, 0.5, 0.1842], ["In", 0.5, 0.25, 0.1842], ["In", 0.75, 0.0, 0.1842], ["In", 0.5, 0.75, 0.1842], ["In", 0.75, 0.5, 0.1842], ["P", 0.125, 0.125, 0.1382], ["P", 0.375, 0.375, 0.1382], ["P", 0.125, 0.625, 0.1382], ["P", 0.375, 0.875, 0.1382], ["P", 0.625, 0.125, 0.1382], ["P", 0.875, 0.375, 0.1382], ["P", 0.625, 0.625, 0.1382], ["P", 0.875, 0.875, 0.1382], ["In", 0.0033, 0.004, 0.0895], ["In", 0.2499, 0.2494, 0.0899], ["In", 0.0109, 0.489, 0.091], ["In", 0.2483, 0.7512, 0.0943], ["In", 0.4964, 0.0068, 0.0917], ["In", 0.7503, 0.2502, 0.0918], ["In", 0.5031, 0.4942, 0.0919], ["In", 0.7564, 0.7444, 0.0933], ["P", 0.1224, 0.3597, 0.04], ["P", 0.3796, 0.132, 0.0413], ["P", 0.1508, 0.8889, 0.0459], ["P", 0.352, 0.6079, 0.0494], ["P", 0.637, 0.3806, 0.0453], ["P", 0.8823, 0.1377, 0.0436], ["P", 0.6316, 0.8783, 0.0521], ["P", 0.8929, 0.6266, 0.047], ["In", 0.9975, 0.238, 0.9844], ["In", 0.2602, 0.0143, 0.9911], ["In", 0.0122, 0.7696, 0.0081], ["In", 0.2436, 0.4847, 0.9929], ["In", 0.5104, 0.2593, 0.9968], ["In", 0.7597, 0.9983, 0.0055], ["In", 0.4946, 0.7393, 0.0236], ["In", 0.7981, 0.4869, 0.0006], ["Al", 0.7858, 0.4922, 0.703], ["O", 0.78, 0.0098, 0.9327], ["O", 0.759, 0.7716, 0.9371], ["O", 0.3935, 0.8162, 0.4895], ["Al", 0.3845, 0.8102, 0.9278], ["O", 0.6777, 0.3861, 0.7042], ["O", 0.8386, 0.0905, 0.5941], ["O", 0.9234, 0.8823, 0.4906], ["O", 0.6057, 0.6299, 0.9124], ["O", 0.9649, 0.978, 0.801], ["O", 0.2605, 0.5825, 0.6447], ["O", 0.3479, 0.1682, 0.6252], ["Al", 0.9103, 0.8282, 0.6742], ["O", 0.6478, 0.8358, 0.8587], ["O", 0.1352, 0.5129, 0.5719], ["O", 0.8962, 0.6256, 0.5783], ["O", 0.2487, 0.6602, 0.5097], ["Al", 0.8035, 0.9484, 0.6077], ["Al", 0.5228, 0.1225, 0.6734], ["O", 0.6518, 0.6211, 0.5848], ["O", 0.086, 0.5789, 0.7102], ["Al", 0.6148, 0.7324, 0.7219], ["Al", 0.7808, 0.6189, 0.6139], ["Al", 0.4182, 0.0725, 0.5821], ["O", 0.9778, 0.9921, 0.8912], ["O", 0.8993, 0.8961, 0.9919], ["O", 0.2904, 0.3609, 0.6011], ["Al", 0.6772, 0.3391, 0.7551], ["Al", 0.1229, 0.6323, 0.5373], ["O", 0.2725, 0.0698, 0.5623], ["Al", 0.4137, 0.0396, 0.8946], ["O", 0.7986, 0.014, 0.7421], ["Sc", 0.1119, 0.748, 0.7099], ["Al", 0.657, 0.982, 0.8568], ["Al", 0.5194, 0.3282, 0.5359], ["O", 0.4225, 0.5182, 0.9031], ["Al", 0.1899, 0.7253, 0.8216], ["O", 0.0336, 0.2827, 0.7998], ["O", 0.6624, 0.3407, 0.5196], ["Al", 0.2255, 0.9783, 0.8387], ["O", 0.8313, 0.9486, 0.6623], ["O", 0.7754, 0.0714, 0.8491], ["Al", 0.1758, 0.0391, 0.524], ["O", 0.1248, 0.54, 0.9466], ["Al", 0.9885, 0.9007, 0.8445], ["Sc", 0.8988, 0.8595, 0.93], ["Al", 0.9438, 0.1509, 0.5601], ["Al", 0.967, 0.7432, 0.6019], ["O", 0.1774, 0.4634, 0.7855], ["O", 0.7459, 0.2095, 0.9144], ["O", 0.3758, 0.1811, 0.8906], ["O", 0.8869, 0.4241, 0.5648], ["O", 0.5151, 0.4021, 0.5846], ["Al", 0.6311, 0.7224, 0.9537], ["O", 0.6161, 0.1132, 0.9843], ["O", 0.9772, 0.8603, 0.7219], ["O", 0.5051, 0.8007, 0.961], ["O", 0.0563, 0.419, 0.6439], ["Al", 0.2801, 0.1805, 0.8445], ["O", 0.6091, 0.6227, 0.9945], ["Al", 0.9448, 0.9909, 0.7485], ["O", 0.876, 0.4288, 0.483], ["Sc", 0.4625, 0.0579, 0.7629], ["O", 0.8001, 0.2694, 0.7761], ["O", 0.3766, 0.5972, 0.5716], ["Al", 0.2657, 0.3865, 0.7512], ["Al", 0.1149, 0.3851, 0.8313], ["O", 0.4198, 0.3541, 0.4931], ["O", 0.8458, 0.217, 0.5271], ["O", 0.4061, 0.3845, 0.761], ["O", 0.0968, 0.6933, 0.7793], ["O", 0.0427, 0.7664, 0.9441], ["O", 0.1387, 0.8627, 0.8379], ["O", 0.2522, 0.4091, 0.6971], ["O", 0.8842, 0.2211, 0.6636], ["O", 0.8012, 0.6377, 0.822], ["O", 0.0416, 0.2595, 0.5771], ["O", 0.4234, 0.8942, 0.7626], ["O", 0.4733, 0.6805, 0.7182], ["Al", 0.0707, 0.5529, 0.7643], ["Al", 0.8545, 0.1087, 0.8964], ["O", 0.7004, 0.4471, 0.9522], ["O", 0.1632, 0.1331, 0.4825], ["Al", 0.7124, 0.9959, 0.6972], ["O", 0.5074, 0.2733, 0.656], ["O", 0.9088, 0.4162, 0.7245], ["O", 0.9092, 0.7904, 0.8668], ["O", 0.4623, 0.758, 0.6376], ["O", 0.0389, 0.7733, 0.6513], ["Sc", 0.7453, 0.7027, 0.8758], ["O", 0.2785, 0.7432, 0.7052], ["O", 0.0379, 0.44, 0.8729], ["Al", 0.3984, 0.6876, 0.5246], ["O", 0.5888, 0.0047, 0.8084], ["O", 0.547, 0.319, 0.9293], ["Al", 0.8821, 0.5403, 0.5265], ["Al", 0.4637, 0.2949, 0.7965], ["O", 0.5889, 0.2351, 0.776], ["Al", 0.0096, 0.883, 0.537], ["O", 0.2754, 0.7249, 0.943], ["Al", 0.3715, 0.7611, 0.748], ["O", 0.1457, 0.1933, 0.6578], ["Sc", 0.1973, 0.2039, 0.6005], ["O", 0.6615, 0.8934, 0.6009], ["O", 0.718, 0.2982, 0.6059], ["Al", 0.5512, 0.8777, 0.6417], ["Sc", 0.5358, 0.4971, 0.9536], ["O", 0.9338, 0.3993, 0.9655], ["O", 0.5653, 0.0381, 0.8971], ["O", 0.6677, 0.4655, 0.7839], ["O", 0.3714, 0.9644, 0.8486], ["Sc", 0.6084, 0.4145, 0.643], ["O", 0.4696, 0.2056, 0.5624], ["O", 0.4289, 0.7628, 0.8774], ["O", 0.6726, 0.0961, 0.6554], ["Al", 0.4898, 0.6289, 0.8774], ["Al", 0.0233, 0.408, 0.5902], ["O", 0.9662, 0.4946, 0.7972], ["O", 0.1957, 0.0896, 0.8042], ["O", 0.4925, 0.5512, 0.6472], ["Sc", 0.9588, 0.6039, 0.8497], ["Sc", 0.2937, 0.2309, 0.6862], ["O", 0.4997, 0.9908, 0.5395], ["O", 0.0143, 0.5895, 0.5041], ["O", 0.0744, 0.757, 0.5618], ["O", 0.2392, 0.3215, 0.8514], ["O", 0.6122, 0.7515, 0.7764], ["Al", 0.7739, 0.3239, 0.5567], ["Sc", 0.0137, 0.2653, 0.6885], ["Al", 0.158, 0.4983, 0.6718], ["O", 0.1923, 0.0783, 0.8788], ["O", 0.5056, 0.7533, 0.5589], ["Al", 0.6573, 0.1014, 0.9333], ["O", 0.5955, 0.0654, 0.7228], ["O", 0.4819, 0.0075, 0.631], ["O", 0.1436, 0.9047, 0.5037], ["O", 0.3903, 0.1719, 0.806], ["O", 0.7216, 0.4107, 0.8671], ["O", 0.3518, 0.9587, 0.9361], ["O", 0.9064, 0.8711, 0.5802], ["Al", 0.1495, 0.6766, 0.9222], ["Al", 0.5868, 0.8783, 0.5535], ["Al", 0.9946, 0.4789, 0.9238], ["O", 0.496, 0.3674, 0.8428], ["Al", 0.6883, 0.621, 0.7869], ["O", 0.1353, 0.656, 0.8665], ["Sc", 0.7192, 0.1107, 0.7856], ["O", 0.3266, 0.7268, 0.7992], ["Al", 0.5022, 0.6416, 0.6015], ["Al", 0.0809, 0.0902, 0.913], ["O", 0.6323, 0.856, 0.6888], ["Sc", 0.497, 0.8362, 0.8193], ["Al", 0.4283, 0.2921, 0.6077], ["O", 0.519, 0.6046, 0.5036], ["Al", 0.389, 0.6537, 0.6714], ["O", 0.7271, 0.6227, 0.728], ["Sc", 0.3987, 0.3502, 0.8948], ["Al", 0.616, 0.4533, 0.8354], ["O", 0.0163, 0.1181, 0.7343], ["O", 0.6715, 0.8144, 0.5161], ["O", 0.834, 0.7336, 0.6424], ["O", 0.9712, 0.1908, 0.9176], ["Al", 0.7743, 0.1826, 0.6325], ["O", 0.7665, 0.6214, 0.5072], ["O", 0.2019, 0.2508, 0.7427], ["O", 0.5761, 0.5994, 0.8342], ["O", 0.0355, 0.0386, 0.5472], ["Al", 0.1079, 0.1699, 0.7725], ["Al", 0.6383, 0.6663, 0.5301], ["O", 0.8986, 0.5833, 0.9055], ["Al", 0.277, 0.509, 0.5957], ["O", 0.3979, 0.1183, 0.7077], ["Al", 0.9161, 0.3622, 0.7772], ["Al", 0.6938, 0.3457, 0.9129], ["O", 0.3894, 0.3993, 0.9729], ["O", 0.7638, 0.5108, 0.6492], ["O", 0.1259, 0.1025, 0.9652]]}, "structure_after_r2scan": {"lattice_angstrom": [[11.81, 0.0, 0.0], [0.0, 11.81, 0.0], [0.0, 0.0, 32.05]], "sites_fractional": [["In", 0.0058, 0.999, 0.4545], ["In", 0.27, 0.2483, 0.4621], ["In", 0.9898, 0.4971, 0.4483], ["In", 0.2219, 0.7813, 0.462], ["In", 0.4755, 0.9515, 0.472], ["In", 0.7645, 0.2865, 0.4686], ["In", 0.4742, 0.4874, 0.4561], ["In", 0.7757, 0.7713, 0.4694], ["P", 0.1362, 0.3712, 0.4162], ["P", 0.3904, 0.1112, 0.4204], ["P", 0.121, 0.8806, 0.4054], ["P", 0.3573, 0.63, 0.4149], ["P", 0.6245, 0.3772, 0.4158], ["P", 0.8679, 0.1354, 0.4198], ["P", 0.6272, 0.8719, 0.4201], ["P", 0.8688, 0.639, 0.4115], ["In", 0.9995, 0.2478, 0.3702], ["In", 0.26, 0.0082, 0.3679], ["In", 0.9968, 0.7469, 0.3648], ["In", 0.2511, 0.5014, 0.3674], ["In", 0.5036, 0.2476, 0.3702], ["In", 0.7467, 0.0012, 0.3716], ["In", 0.4992, 0.7466, 0.3713], ["In", 0.7477, 0.5021, 0.3686], ["P", 0.125, 0.125, 0.3224], ["P", 0.375, 0.375, 0.3224], ["P", 0.125, 0.625, 0.3224], ["P", 0.375, 0.875, 0.3224], ["P", 0.625, 0.125, 0.3224], ["P", 0.875, 0.375, 0.3224], ["P", 0.625, 0.625, 0.3224], ["P", 0.875, 0.875, 0.3224], ["In", 0.0, 0.0, 0.2764], ["In", 0.25, 0.25, 0.2764], ["In", 0.0, 0.5, 0.2764], ["In", 0.25, 0.75, 0.2764], ["In", 0.5, 0.0, 0.2764], ["In", 0.75, 0.25, 0.2764], ["In", 0.5, 0.5, 0.2764], ["In", 0.75, 0.75, 0.2764], ["P", 0.125, 0.375, 0.2303], ["P", 0.375, 0.125, 0.2303], ["P", 0.125, 0.875, 0.2303], ["P", 0.375, 0.625, 0.2303], ["P", 0.625, 0.375, 0.2303], ["P", 0.875, 0.125, 0.2303], ["P", 0.625, 0.875, 0.2303], ["P", 0.875, 0.625, 0.2303], ["In", 0.0, 0.25, 0.1842], ["In", 0.25, 0.0, 0.1842], ["In", 0.0, 0.75, 0.1842], ["In", 0.25, 0.5, 0.1842], ["In", 0.5, 0.25, 0.1842], ["In", 0.75, 0.0, 0.1842], ["In", 0.5, 0.75, 0.1842], ["In", 0.75, 0.5, 0.1842], ["P", 0.125, 0.125, 0.1382], ["P", 0.375, 0.375, 0.1382], ["P", 0.125, 0.625, 0.1382], ["P", 0.375, 0.875, 0.1382], ["P", 0.625, 0.125, 0.1382], ["P", 0.875, 0.375, 0.1382], ["P", 0.625, 0.625, 0.1382], ["P", 0.875, 0.875, 0.1382], ["In", 0.0003, 0.0047, 0.0898], ["In", 0.2457, 0.2525, 0.0897], ["In", 0.0064, 0.4919, 0.0905], ["In", 0.2464, 0.7525, 0.0944], ["In", 0.4937, 0.0085, 0.0919], ["In", 0.7481, 0.2513, 0.0919], ["In", 0.5007, 0.4958, 0.0919], ["In", 0.7545, 0.7454, 0.0931], ["P", 0.1143, 0.3598, 0.0398], ["P", 0.3712, 0.1304, 0.0417], ["P", 0.1443, 0.8874, 0.0458], ["P", 0.3437, 0.6044, 0.0498], ["P", 0.6298, 0.3777, 0.0455], ["P", 0.8752, 0.1346, 0.0439], ["P", 0.6251, 0.8767, 0.0521], ["P", 0.885, 0.6251, 0.0458], ["In", 0.9856, 0.2374, 0.9853], ["In", 0.2471, 0.0148, 0.9919], ["In", 0.0042, 0.7699, 0.0077], ["In", 0.2318, 0.4877, 0.9922], ["In", 0.4994, 0.2578, 0.9976], ["In", 0.7504, 0.997, 0.0053], ["In", 0.4855, 0.7378, 0.0253], ["In", 0.7823, 0.4868, 1.0], ["Al", 0.7625, 0.4882, 0.7033], ["O", 0.7622, 0.0055, 0.9334], ["O", 0.7413, 0.769, 0.9374], ["O", 0.3757, 0.8142, 0.49], ["Al", 0.3665, 0.8047, 0.9294], ["O", 0.6548, 0.3821, 0.7047], ["O", 0.8148, 0.0872, 0.5944], ["O", 0.9044, 0.8795, 0.4907], ["O", 0.5865, 0.6278, 0.9124], ["O", 0.9431, 0.9745, 0.8012], ["O", 0.2366, 0.5789, 0.6455], ["O", 0.3237, 0.1661, 0.6265], ["Al", 0.8875, 0.8255, 0.6745], ["O", 0.6251, 0.8334, 0.8588], ["O", 0.113, 0.5105, 0.5723], ["O", 0.8731, 0.6238, 0.5784], ["O", 0.2281, 0.6595, 0.5101], ["Al", 0.7801, 0.9453, 0.6081], ["Al", 0.4992, 0.1196, 0.6744], ["O", 0.6293, 0.6181, 0.5855], ["O", 0.0612, 0.576, 0.7109], ["Al", 0.592, 0.7289, 0.7227], ["Al", 0.7585, 0.6158, 0.6144], ["Al", 0.3958, 0.0688, 0.5829], ["O", 0.9588, 0.9879, 0.8913], ["O", 0.89, 0.8949, 0.9912], ["O", 0.2664, 0.3578, 0.6018], ["Al", 0.654, 0.3349, 0.7555], ["Al", 0.1024, 0.6313, 0.5381], ["O", 0.2501, 0.0637, 0.5642], ["Al", 0.3941, 0.0347, 0.8952], ["O", 0.7749, 0.0106, 0.7426], ["Sc", 0.0884, 0.745, 0.7103], ["Al", 0.6358, 0.9792, 0.8572], ["Al", 0.4986, 0.3248, 0.537], ["O", 0.4043, 0.5137, 0.9041], ["Al", 0.1678, 0.7211, 0.8219], ["O", 0.0099, 0.2792, 0.8009], ["O", 0.6409, 0.3388, 0.5202], ["Al", 0.204, 0.9741, 0.8391], ["O", 0.8075, 0.9452, 0.6628], ["O", 0.7548, 0.067, 0.8497], ["Al", 0.1561, 0.0359, 0.5249], ["O", 0.1079, 0.5354, 0.9462], ["Al", 0.9674, 0.8973, 0.8446], ["Sc", 0.8827, 0.8543, 0.9302], ["Al", 0.9213, 0.1484, 0.5608], ["Al", 0.9442, 0.7407, 0.6024], ["O", 0.1525, 0.4599, 0.7865], ["O", 0.7278, 0.2047, 0.9151], ["O", 0.3563, 0.1764, 0.8917], ["O", 0.8641, 0.4221, 0.565], ["O", 0.4917, 0.3986, 0.5855], ["Al", 0.6142, 0.7187, 0.954], ["O", 0.6023, 0.1102, 0.9854], ["O", 0.9542, 0.8583, 0.7222], ["O", 0.4878, 0.7956, 0.9621], ["O", 0.0308, 0.4177, 0.6444], ["Al", 0.2592, 0.1758, 0.8459], ["O", 0.5966, 0.619, 0.9948], ["Al", 0.9212, 0.9882, 0.7489], ["O", 0.8604, 0.4273, 0.483], ["Sc", 0.438, 0.0555, 0.7635], ["O", 0.7766, 0.2654, 0.7767], ["O", 0.3533, 0.5947, 0.5723], ["Al", 0.2406, 0.3832, 0.7521], ["Al", 0.0937, 0.3799, 0.8322], ["O", 0.403, 0.351, 0.4934], ["O", 0.8242, 0.215, 0.5277], ["O", 0.381, 0.3807, 0.7615], ["O", 0.0733, 0.6898, 0.7801], ["O", 0.0289, 0.7642, 0.9433], ["O", 0.1171, 0.8585, 0.8381], ["O", 0.2251, 0.4061, 0.6982], ["O", 0.8595, 0.2182, 0.6634], ["O", 0.7765, 0.6325, 0.8231], ["O", 0.0185, 0.2577, 0.5778], ["O", 0.4002, 0.8908, 0.7633], ["O", 0.4502, 0.6781, 0.7188], ["Al", 0.0465, 0.5499, 0.765], ["Al", 0.8356, 0.1046, 0.8971], ["O", 0.6838, 0.4428, 0.9518], ["O", 0.1501, 0.1297, 0.4833], ["Al", 0.6885, 0.9925, 0.6976], ["O", 0.4846, 0.2703, 0.6565], ["O", 0.8851, 0.4098, 0.7246], ["O", 0.8887, 0.7864, 0.8665], ["O", 0.438, 0.7552, 0.6382], ["O", 0.016, 0.7698, 0.6518], ["Sc", 0.7244, 0.7027, 0.876], ["O", 0.2548, 0.7389, 0.7061], ["O", 0.0154, 0.4361, 0.873], ["Al", 0.3777, 0.6848, 0.5252], ["O", 0.566, 0.0022, 0.8091], ["O", 0.5297, 0.3138, 0.9298], ["Al", 0.8615, 0.5384, 0.5265], ["Al", 0.4396, 0.2914, 0.7967], ["O", 0.5646, 0.2314, 0.7761], ["Al", 0.9884, 0.881, 0.5376], ["O", 0.2592, 0.716, 0.9445], ["Al", 0.3485, 0.7576, 0.7487], ["O", 0.1211, 0.1921, 0.6589], ["Sc", 0.1733, 0.1988, 0.6015], ["O", 0.6381, 0.8903, 0.6019], ["O", 0.6946, 0.2952, 0.6062], ["Al", 0.527, 0.8745, 0.6425], ["Sc", 0.5197, 0.4933, 0.9542], ["O", 0.9184, 0.3961, 0.9662], ["O", 0.5457, 0.0345, 0.898], ["O", 0.6442, 0.4612, 0.7842], ["O", 0.3501, 0.9614, 0.849], ["Sc", 0.5846, 0.4117, 0.6436], ["O", 0.4453, 0.2026, 0.5631], ["O", 0.4088, 0.7592, 0.8785], ["O", 0.6486, 0.0933, 0.6561], ["Al", 0.4688, 0.6251, 0.8781], ["Al", 0.0002, 0.4061, 0.5907], ["O", 0.9402, 0.4919, 0.7969], ["O", 0.1726, 0.0852, 0.8049], ["O", 0.4683, 0.5485, 0.6478], ["Sc", 0.936, 0.5992, 0.8502], ["Sc", 0.2688, 0.2283, 0.6871], ["O", 0.4787, 0.9884, 0.5403], ["O", 0.994, 0.589, 0.5048], ["O", 0.0525, 0.7554, 0.5626], ["O", 0.2172, 0.3164, 0.8524], ["O", 0.5889, 0.7476, 0.7771], ["Al", 0.7513, 0.3217, 0.5572], ["Sc", 0.9874, 0.2638, 0.6892], ["Al", 0.1329, 0.4958, 0.6723], ["O", 0.1728, 0.0732, 0.8796], ["O", 0.4831, 0.7507, 0.5598], ["Al", 0.639, 0.0968, 0.9341], ["O", 0.5712, 0.0606, 0.7234], ["O", 0.4577, 0.0045, 0.6318], ["O", 0.123, 0.9023, 0.5042], ["O", 0.3673, 0.1688, 0.807], ["O", 0.6994, 0.4037, 0.8666], ["O", 0.334, 0.9534, 0.9368], ["O", 0.8845, 0.8694, 0.5808], ["Al", 0.1329, 0.6716, 0.922], ["Al", 0.5644, 0.8753, 0.5543], ["Al", 0.9765, 0.4758, 0.9243], ["O", 0.4736, 0.3626, 0.843], ["Al", 0.6641, 0.6167, 0.7875], ["O", 0.1162, 0.6512, 0.8667], ["Sc", 0.6956, 0.1072, 0.7859], ["O", 0.3043, 0.7228, 0.7998], ["Al", 0.479, 0.6389, 0.6021], ["Al", 0.062, 0.0852, 0.9142], ["O", 0.6085, 0.8524, 0.6895], ["Sc", 0.4749, 0.8332, 0.8198], ["Al", 0.4041, 0.289, 0.6084], ["O", 0.4986, 0.602, 0.5046], ["Al", 0.3655, 0.6506, 0.6721], ["O", 0.7031, 0.6184, 0.7287], ["Sc", 0.3807, 0.3454, 0.8959], ["Al", 0.5934, 0.4488, 0.8358], ["O", 0.9916, 0.1164, 0.7351], ["O", 0.6499, 0.8119, 0.5169], ["O", 0.8119, 0.7306, 0.6428], ["O", 0.9525, 0.1852, 0.9189], ["Al", 0.7495, 0.1791, 0.6327], ["O", 0.7448, 0.6181, 0.5072], ["O", 0.1782, 0.2474, 0.7442], ["O", 0.5512, 0.5939, 0.8343], ["O", 0.0142, 0.0374, 0.5474], ["Al", 0.0838, 0.1661, 0.7736], ["Al", 0.6174, 0.6639, 0.5308], ["O", 0.8805, 0.5811, 0.9067], ["Al", 0.2544, 0.506, 0.5964], ["O", 0.3743, 0.1169, 0.7087], ["Al", 0.8926, 0.3581, 0.7779], ["Al", 0.6758, 0.3405, 0.913], ["O", 0.3763, 0.3977, 0.9737], ["O", 0.7401, 0.508, 0.6498], ["O", 0.1121, 0.1017, 0.9656]]}, "definitions": "The barrier for holes is the channel's valence edge less the insulator's, and that for electrons is the insulator's conduction edge less the channel's. By our own rule, the glass's valence edge passes over one filled level for every 20 anions, which in oxides usually puts it 0.2 to 0.7 eV under the highest, and with nitrogen can put it further. Its conduction edge passes over up to as many empty levels that are spread over fewer than ten atoms.", "run_times": ["r²SCAN and HSE06 on the channel's crystal in our DFT code (8 atoms): 28 s on 16 vCPUs (AMD EPYC).", "melt, quench and vibrations of the glass with PET-MAD, 6 runs (125 atoms): 2,991 to 3,122 s each on 4 vCPUs (AMD EPYC).", "r²SCAN relaxation of the glass in our DFT code, 6 runs (125 atoms): 108 to 453 s each on 16 vCPUs (AMD EPYC, Intel Xeon).", "levels of the glass in our DFT code, once with HSE06 and twice with dielectric-dependent PBE0, 6 runs (125 atoms): 178 to 411 s each on 16 vCPUs (AMD EPYC, Intel Xeon).", "melt and quench of the insulator on the channel with PET-MAD, 10 runs (265 atoms): 677 to 1,438 s each on 16 vCPUs (AMD EPYC, Intel Xeon).", "r²SCAN relaxation of the stack in our DFT code, 10 runs (265 atoms): 158 to 316 s each on 16 vCPUs (AMD EPYC)."]}